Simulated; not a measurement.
{"formula": "CoPd12Sn3", "space_group": "P4/mmm", "property": "Bader charges", "method": {"name": "r²SCAN, with Bader's analysis of the density", "program": "our DFT code", "known_error": "In our tests on over 100 crystals, our DFT code's and VASP's mean charges of an element differed by 0.01 e in the median, and by about 0.3 e at most, in perchlorates, where our DFT code's match a calculation with all the electrons."}, "notes": ["Sites are numbered by element in the order of the structure's list, and are given only where an element's atoms differ by 0.05 e or more.", "A Bader charge is not an oxidation state: in a salt it's usually smaller, and in an alloy it also counts how the atoms share the space.", "Our own script averages the atoms' charges, and gives any maximum of the density on a bond between two like atoms of a non-metal or metalloid to those atoms.", "Electrons between the atoms, as in an electride, count as an atom's unless the density has a maximum there.", "The values leave out spin–orbit coupling.", "The remaining notes are on the crystal's structure and ground state.", "r²SCAN puts the magnetic metals Cr, Fe and Co too low in energy beside many of their compounds, so one that has been made can seem unstable, most of all where that element is among its competing phases.", "r²SCAN can give a metal moments that are too large, or that the real one lacks, and can choose the wrong order."], "caution": "The crystal's structure or ground state is in some doubt; see the notes after the results.", "structure": {"cell": {"a": 3.971, "c": 15.818}, "sites": [["Co", "1a", 0, 0, 0], ["Pd", "1c", 0.5, 0.5, 0], ["Pd", "1d", 0.5, 0.5, 0.5], ["Pd", "2h", 0.5, 0.5, 0.2458], ["Pd", "4i", 0, 0.5, 0.1175], ["Pd", "4i", 0, 0.5, 0.3723], ["Sn", "1b", 0, 0, 0.5], ["Sn", "2g", 0, 0, 0.2438]], "relaxed_in": "r²SCAN", "starting_structure": "a calculated one from the Alexandria database"}, "values": {"mean_charges_e": {"Co": 0.61, "Pd": -0.27, "Sn": 0.88}, "charges_of_unlike_sites_e": {"Pd1": -0.16, "Pd2": -0.3, "Pd3": -0.3, "Pd4": -0.26, "Pd5": -0.28}, "mean_basin_volumes_Å3": {"Co": 11.3, "Pd": 16.0, "Sn": 15.4}}, "ground_state": {"method": "r²SCAN", "program": "our DFT code", "energy_above_hull_meV_per_atom": 27, "magnetic_order": "ferromagnetic", "kind_of_order_is_decided_in_this_method": false}, "notes_on_the_results": {"notes": ["The remaining notes are on the crystal's structure and ground state.", "The magnetic order is undecided, since the lowest states are too close to rank with confidence."]}, "run_times": {"this_property": ["Our DFT code, r²SCAN single point with Bader charges (16 atoms, 1,152 k-points, spin-polarised): 3.3 min on 16 vCPUs (Intel Xeon)."]}}